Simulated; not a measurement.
{"formula": "FeNi14P", "space_group": "P4/mmm", "property": "electric field gradients and quadrupole couplings", "method": {"name": "r²SCAN", "program": "our DFT code", "known_error": "In our tests on 74 crystals, none a known magnet or with a U, 83 quadrupole couplings lay typically 10% from the measured ones, but small ones can be far off, and in four salts with nearly degenerate d orbitals Fe's Mössbauer splittings were mostly 1.6 to 3 times too large."}, "notes": ["The gradients are for atoms at rest. Vzz is the tensor's principal value of largest size. A coupling is the size of eQVzz/h, for the isotope's tabulated quadrupole moment Q (Stone, IAEA, INDC(NDS)-0833, 2021). A site's number counts its element's sites in the structure's order.", "The gradients are those of the magnetic state, whose order, uneven filling of the orbitals or slight distortion can give a site a gradient or an asymmetry that the structure's symmetry forbids. Where it makes a site's atoms differ, the largest is given. An NQR line leaves out the hyperfine field of that order, which would split it.", "The remaining notes are on the crystal's structure and ground state.", "r²SCAN puts the magnetic metals Cr, Fe and Co too low in energy beside many of their compounds, so one that has been made can seem unstable, most of all where that element is among its competing phases.", "r²SCAN can give a metal moments that are too large, or that the real one lacks, and can choose the wrong order."], "caution": "Some of these results are doubtful; see the notes after them.", "structure": {"cell": {"a": 4.948, "c": 6.899}, "sites": [["Fe", "1a", 0, 0, 0], ["Ni", "1b", 0, 0, 0.5], ["Ni", "1d", 0.5, 0.5, 0.5], ["Ni", "2e", 0, 0.5, 0.5], ["Ni", "2f", 0, 0.5, 0], ["Ni", "8r", 0.2524, 0.2524, 0.248], ["P", "1c", 0.5, 0.5, 0]], "relaxed_in": "r²SCAN", "starting_structure": "a calculated one from the Alexandria database"}, "values": {"sites": {"Fe": {"Vzz_1e21_V_per_m2": -0.94, "asymmetry": 0.0}, "Ni1": {"Vzz_1e21_V_per_m2": -0.55, "asymmetry": 0.0, "Vzz_axis": "along c", "isotope": "61Ni", "quadrupole_coupling_size_MHz": 2.15, "highest_NQR_line_MHz": 1.07}, "Ni2": {"Vzz_1e21_V_per_m2": -2.33, "asymmetry": 0.0, "Vzz_axis": "along c", "isotope": "61Ni", "quadrupole_coupling_size_MHz": 9.13, "highest_NQR_line_MHz": 4.56}, "Ni3": {"Vzz_1e21_V_per_m2": 0.74, "asymmetry": 0.33, "Vzz_axis": "along c", "isotope": "61Ni", "quadrupole_coupling_size_MHz": 2.9, "highest_NQR_line_MHz": 1.48}, "Ni4": {"Vzz_1e21_V_per_m2": -1.66, "asymmetry": 0.95, "Vzz_axis": "along c", "isotope": "61Ni", "quadrupole_coupling_size_MHz": 6.49, "highest_NQR_line_MHz": 3.7}, "Ni5": {"Vzz_1e21_V_per_m2": -0.78, "asymmetry": 0.92, "Vzz_axis": "along its bonds to Fe and Ni", "isotope": "61Ni", "quadrupole_coupling_size_MHz": 3.06, "highest_NQR_line_MHz": 1.73}, "P": {"Vzz_1e21_V_per_m2": -0.71, "asymmetry": 0.0}}}, "ground_state": {"method": "r²SCAN", "program": "our DFT code", "energy_above_hull_meV_per_atom": 71, "magnetic_order": "ferromagnetic"}, "notes_on_the_results": {"notes": ["At Ni3, a coarser mesh of k-points changes the gradient by 5%.", "By Löwdin's projections, Ni2's d orbitals hold 8.83 electrons, and dxy + dx²−y² − (dxz + dyz)/2 − dz² is −0.08, with z along the axis of Vzz; Ni4's d orbitals hold 8.85 electrons, and dxy + dx²−y² − (dxz + dyz)/2 − dz² is +0.02, with z along the axis of Vzz; Ni5's d orbitals hold 8.82 electrons, and dxy + dx²−y² − (dxz + dyz)/2 − dz² is −0.03, with z along the axis of Vzz. These counts move charge from anions to cations, so they compare only between sites with like neighbours, and to about 0.03 electron. A positive imbalance makes Vzz more positive, but uneven p orbitals, which aren't counted, often outweigh it.", "The gradient at Ni1, Ni2, Ni3, Ni4 and Ni5 is less sure than the known error says. In our repeats of gradients over 0.3 × 10²¹ V/m² that passed our other checks, our DFT code's and VASP's sizes differed by over a quarter at 17 of 48 sites of Ni and 12 of 44 of Ir, against 4% of all others.", "At Fe and P, a coarser mesh of k-points may change the gradient by up to a quarter, or by 0.04 × 10²¹ V/m² where it is small.", "Where the asymmetry is near 1, Vzz's sign and axis say little."]}, "run_times": {"this_property": ["Our DFT code, r²SCAN single point with electric field gradients, 2 runs (16 atoms, spin-polarised): 65 s (490 k-points) and 2.4 min (1,134 k-points) on 16 vCPUs (Intel Xeon).", "Our DFT code, r²SCAN single point (16 atoms, 1,280 k-points, spin-polarised): 2.4 min on 16 vCPUs (Intel Xeon).", "Together these used 93 vCPU-minutes."]}}